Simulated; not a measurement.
{"formula": "Fe2Pd3", "space_group": "I4/mmm", "property": "relaxed structure and formation energy", "method": {"name": "r²SCAN", "program": "dft", "known_error": "On magnetic metals in our tests, it missed measured formation enthalpies by 0.08 eV per atom and volumes by 2% on average. Its competing phases and elements may have used any of our builds. Put on one zero, their energies agreed within 0.13 meV per atom in nine of ten, but about one magnetic run in fifty ended in another state."}, "notes": ["A learned potential took the relaxation's first steps, and DFT finished it. No distortion of lower symmetry was looked for, except any that an order of spins or orbitals brings, so the crystal may be unstable against one.", "The hull is built from a list of measured and predicted phases of these elements, in the same method. Most of those were relaxed by a learned potential and then loosely by DFT, which in a few left the potential's cell as it was.", "In our tests the cohesive energies of 22 transition metals missed by 0.4 eV per atom on average, and a compound carries its elements' errors in proportion.", "The states at the Fermi level are averaged over about 0.1 eV.", "A label such as Pd1 counts that element's sites, in the structure's order.", "The formation energy is relative to ferromagnetic bcc Fe and fcc Pd (ferromagnetic in r²SCAN, unlike the real metal; the moments lower that metal by about 10 meV per Pd atom).", "r²SCAN puts the magnetic metals Cr, Fe and Co too low in energy beside many of their compounds, so one that has been made can seem unstable, most of all where that element is among its competing phases. In our tests, the formation energies of CoSb, Co₂P, Zr₂Co, HfCo₂, FeGe, FeSi and Cr₃Si lay about 0.1 to 0.2 eV per atom above measured ones, but those of Pt's alloys with Cr or Fe (CrPt₃, FePt, FePt₃ and Fe₃Pt) lay about as far below.", "r²SCAN can give a metal moments that are too large, or that the real one lacks, and can choose the wrong order."], "caution": "Some of these results are doubtful; see the notes after them.", "values": {"formation_energy_eV_per_atom": -0.14, "energy_above_hull_meV_per_atom": 6, "cohesive_energy_eV_per_atom": 4.47, "band_gap_eV": 0.0, "states_at_fermi_level_per_eV_per_atom": 0.61, "unenhanced_sommerfeld_coefficient_mJ_per_K2_per_mol_of_atoms": 1.44, "density_g_per_cm3": 10.25, "volume_Å3_per_atom": 13.96, "magnetic_order": "ferromagnetic", "kind_of_order_is_decided_in_this_method": true, "net_moment_μB_per_formula_unit": 7.29, "dimensions_of_bonding": 3, "is_polar": false, "nearest_neighbours_Å": {"Fe–Pd": 2.64}, "neighbours": {"Fe": "8 Pd (4 at 2.64 and 4 at 2.67 Å) and 4 Fe at 2.72 Å [cuboctahedron]", "Pd1": "8 Fe at 2.67 Å and 4 Pd at 2.72 Å [cuboctahedron]", "Pd2": "4 Fe at 2.64 Å and 8 Pd (4 at 2.72 and 4 at 2.83 Å) [cuboctahedron]"}, "lowest_mixture_of_other_formulas": [{"formula": "FePd2", "space_group": "I4/mmm", "share_of_atoms": 0.84, "formation_energy_eV_per_atom": -0.161, "structure_is_from": "Alexandria"}, {"formula": "Fe3Pd", "space_group": "P4/nmm", "share_of_atoms": 0.16, "formation_energy_eV_per_atom": -0.07, "structure_is_from": "our own calculations"}], "energy_above_that_mixture_meV_per_atom": 6}, "structure": {"cell": {"a": 2.724, "c": 18.807}, "sites": [["Fe", "4e", 0, 0, 0.4013], ["Pd", "2a", 0, 0, 0], ["Pd", "4e", 0, 0, 0.1947]], "relaxed_in": "r²SCAN", "before_relaxation": {"source": "a calculated one from the Alexandria database", "space_group": "I4/mmm", "cell": {"a": 3.19, "c": 14.235}, "sites": [["Fe", "4e", 0, 0, 0.3977], ["Pd", "2a", 0, 0, 0], ["Pd", "4e", 0, 0, 0.1928]]}}, "notes_on_the_results": {"notes": ["The crystal's relaxation moved far from the starting structure.", "Another structure of this formula, one from Alexandria in space group Cmcm, lies 27 meV per atom above the crystal."]}, "run_times": {"relaxation_and_ground_state": ["The learned potential PET-OMat, first guess at the structure, which DFT may not use (5 atoms): 13 s on 4 vCPUs (AMD EPYC).", "r²SCAN single point, 18 runs: from 6 s (5 atoms, 484 k-points, light settings) to 24 s (5 atoms, 1,600 k-points, spin-polarised) on 4 vCPUs (AMD EPYC), summing to 3.8 min.", "r²SCAN single point, 5 runs (spin-polarised): from 9 s (10 atoms, 324 k-points, light settings) to 62 s (20 atoms, 400 k-points, light settings) on 16 vCPUs (AMD EPYC), summing to 1.8 min.", "r²SCAN relaxation, 2 runs (5 atoms, spin-polarised): 18 s (512 k-points, 4 steps) and 63 s (576 k-points, 20 steps) on 4 vCPUs (AMD EPYC).", "r²SCAN relaxation, 2 runs (10 atoms, spin-polarised, 7 steps): 16 s (256 k-points) and 30 s (640 k-points) on 16 vCPUs (AMD EPYC).", "r²SCAN single point, 2 runs (10 atoms, 256 k-points, spin-polarised, light settings): 71 to 85 s each on 4 vCPUs (AMD EPYC).", "r²SCAN single point (10 atoms, 640 k-points, spin-polarised): 45 s on 16 vCPUs (AMD EPYC).", "r²SCAN single point with band energies (5 atoms, 1,600 k-points, bands at 292 k-points, spin-polarised): 14 s on 16 vCPUs (AMD EPYC).", "Together these used 88 vCPU-minutes."]}}